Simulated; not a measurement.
{"formula": "Rb2YAcS4", "space_group": "P2/m", "property": "relaxed structure and formation energy", "method": {"name": "r²SCAN+rVV10", "program": "dft", "known_error": "On compounds with a large volume per atom in our tests, it missed measured formation enthalpies by 0.06 eV per atom and volumes by 1.7% on average."}, "notes": ["A learned potential took the relaxation's first steps, and DFT finished it. No distortion of lower symmetry was looked for, except any that an order of spins or orbitals brings, so the crystal may be unstable against one.", "The values with spin–orbit coupling rest on a further run, with no atom moved. All the others leave it out.", "The hull is built from a list of measured and predicted phases of these elements, in the same method. Most of those were relaxed by a learned potential and then loosely by DFT, which in a few left the potential's cell as it was.", "In our tests the cohesive energies of 22 transition metals missed by 0.4 eV per atom on average, and a compound carries its elements' errors in proportion.", "A label such as Rb1 counts that element's sites, in the structure's order.", "The formation energy is relative to bcc Rb, hcp Y (ferromagnetic in r²SCAN+rVV10, unlike the real metal; the moments lower that metal by about 40 meV per Y atom), fcc Ac and orthorhombic S₈.", "Our list of phases has no other structure of this formula, so none was compared.", "Actinium has no stable isotope, so this crystal is radioactive.", "The gap in r²SCAN+rVV10 is typically 20 to 30% too narrow, by our tests."], "structure": {"cell": {"a": 7.365, "b": 4.24, "c": 8.006, "beta": 107.71}, "sites": [["Rb", "1a", 0, 0, 0], ["Rb", "1e", 0.5, 0.5, 0], ["Y", "1f", 0, 0.5, 0.5], ["Ac", "1g", 0.5, 0, 0.5], ["S", "2m", 0.2157, 0, 0.6962], ["S", "2n", 0.2465, 0.5, 0.2966]], "relaxed_in": "r²SCAN+rVV10", "before_relaxation": {"source": "a calculated one from the Alexandria database", "space_group": "P2/m", "cell": {"a": 7.41, "b": 4.277, "c": 8.104, "beta": 107.64}, "sites": [["Rb", "1a", 0, 0, 0], ["Rb", "1e", 0.5, 0.5, 0], ["Y", "1f", 0, 0.5, 0.5], ["Ac", "1g", 0.5, 0, 0.5], ["S", "2m", 0.2159, 0, 0.6939], ["S", "2n", 0.2483, 0.5, 0.2998]]}}, "values": {"formation_energy_eV_per_atom": -2.157, "energy_above_hull_meV_per_atom": 26, "cohesive_energy_eV_per_atom": 4.93, "band_gap_eV": 2.8, "gap_is_direct": true, "least_direct_gap_eV": 2.8, "density_g_per_cm3": 4.29, "volume_Å3_per_atom": 29.77, "magnetic_order": "none", "formation_energy_with_spin_orbit_eV_per_atom": -2.156, "band_gap_with_spin_orbit_eV": 2.74, "least_direct_gap_with_spin_orbit_eV": 2.75, "dimensions_of_bonding": 3, "is_polar": false, "nearest_neighbours_Å": {"Y–S": 2.78, "Ac–S": 2.96, "Rb–S": 3.29}, "neighbours": {"Rb1": "6 S at 3.29 Å [RbS₆ octahedron, angles 76 to 104°]", "Rb2": "6 S (4 at 3.42 and 2 at 3.44 Å) [RbS₆ octahedron, angles 77 to 103°]", "Y": "6 S (2 at 2.78 and 4 at 2.82 Å) [YS₆ octahedron, angles 83 to 97°]", "Ac": "6 S (4 at 2.96 and 2 at 2.97 Å) [AcS₆ octahedron, angles 82 to 98°]", "S1": "2 Y at 2.82 Å, 1 Ac at 2.97 Å and 3 Rb (1 at 3.29 and 2 at 3.42 Å)", "S2": "1 Y at 2.78 Å, 2 Ac at 2.96 Å and 3 Rb (2 at 3.29 and 1 at 3.44 Å)"}, "lowest_mixture_of_other_formulas": [{"formula": "RbAcS2", "space_group": "R-3m", "share_of_atoms": 0.5, "formation_energy_eV_per_atom": -2.184, "structure_is_by_analogy": true}, {"formula": "RbYS2", "space_group": "R-3m", "share_of_atoms": 0.5, "formation_energy_eV_per_atom": -2.182, "structure_is_from": "the Materials Project"}], "energy_above_that_mixture_meV_per_atom": 26}, "notes_on_the_results": {"notes": ["Through its 6 S, Y shares edges with 2 Y and 4 Ac. Through its 6 S, Ac shares edges with 4 Y and 2 Ac. That count leaves out Rb.", "No moments survive from a start with parallel spins.", "The band gap is direct, at Γ. The conduction bands are as low at the zone-boundary point k = (0.5, 0.5, −0.5), to within 0.01 eV. Here k is in the reciprocal axes of the conventional cell."]}, "run_times": {"relaxation_and_ground_state": ["The learned potential PET-MAD, first guess at the structure, which DFT may not use (8 atoms): 22 s on 4 vCPUs (Intel Xeon).", "r²SCAN+rVV10 single point, 3 runs (8 atoms): from 18 s (32 k-points) to 53 s (36 k-points, spin-polarised) on 4 vCPUs (Intel Xeon), summing to 94 s.", "r²SCAN+rVV10 relaxation (8 atoms, 36 k-points, 5 steps): 99 s on 4 vCPUs (Intel Xeon).", "r²SCAN+rVV10 single point with band energies (8 atoms, 36 k-points, bands at 100 k-points): 10 s on 16 vCPUs (Intel Xeon).", "r²SCAN+rVV10 single point with band energies (8 atoms, 36 k-points, bands at 20 k-points): 25 s on 4 vCPUs (Intel Xeon).", "r²SCAN+rVV10+SOC single point with band energies (8 atoms, 32 k-points, bands at 12 k-points): 38 s on 16 vCPUs (Intel Xeon).", "Together these used 29 vCPU-minutes."]}}